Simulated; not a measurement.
{"formula": "Ag2B2SeS3", "space_group": "C2", "property": "point defect", "of": {"defect": "N on S's site", "site": ["S", "2b", 0, 0.296, 0.5]}, "method": {"name": "DD-RSH-CAM supercell at one k-point, with the atoms held where r²SCAN left them after a search in PBEsol, and corrected for its size", "program": "VASP 6.6.1, with our DFT code for the band gap and the permittivities, and pydefect 0.10.1 for the correction", "known_error": "Four deep acceptors' levels were 0.4 to 1.2 eV deeper than measured."}, "notes": ["Charges from +1 to −1 were calculated, in a supercell of 48 atoms whose images lie 9.8 Å apart. There, at one mean-value k-point, away from Γ, VASP relaxed nine defect structures with PBEsol, and then, with r²SCAN, the best at each charge that the defect held. A relaxation stops, often at its first step in the second functional, once it is predicted to gain under 4 meV more in the first or 8 meV in the second, and that gain is counted. One that runs out of steps may have up to 50 meV left. The size correction (after Kumagai and Oba) uses a static permittivity of 9.3 to 10.5 by axis. Of two sites it is on the one that is lowest at a charge of −1, by 0.05 eV in PBEsol. Its other charges were started only there, and on another site its levels may differ.", "The remaining notes are on the crystal's structure and ground state.", "r²SCAN puts Cu's and Ag's filled d levels too high, so such a compound's gap is typically 0.6 to 1.1 eV too narrow, and can close."], "caution": "Some of these results are doubtful; see the notes after them.", "structure": {"cell": {"a": 10.075, "b": 5.472, "c": 5.699, "beta": 121.21}, "sites": [["Ag", "4c", 0.1391, 0, 0.8991], ["B", "4c", 0.1289, 0.463, 0.3893], ["Se", "2a", 0, 0.6348, 0], ["S", "2b", 0, 0.296, 0.5], ["S", "4c", 0.2593, 0.2235, 0.3529]], "relaxed_in": "r²SCAN", "starting_structure": "a guess, made by putting other elements into a known structure and scaling its cell"}, "values": {"stable_charges": null, "transition_levels": null}, "ground_state": {"method": "r²SCAN", "program": "our DFT code", "energy_above_hull_meV_per_atom": 83, "magnetic_order": "none"}, "notes_on_the_results": {"notes": ["VASP then ran DD-RSH-CAM on three of the defect's structures and on the perfect cell, with the atoms held. Those are the states that were stable in r²SCAN or might become so, and the hybrid hasn't tested any other charge. The valence-band top is the perfect cell's highest level, moved by r²SCAN's step from its k-point to the true top, and the gap of 3.0 eV is DD-RSH-CAM's by our DFT code. DD-RSH-CAM's share of exact exchange falls from 100% at short range to 14% at long range, which is the inverse of the crystal's electronic permittivity, and is half way between at 0.4 Å.", "Its levels in DD-RSH-CAM aren't settled, since at a charge of +1 and 0 a carrier has a wide orbital, which in so small a cell gains up to 0.3 eV too much by exchange with itself.", "Counting from the valence-band top, the study from r²SCAN's energies, in HSE06's gap of 2.7 eV, has (0/−1) at 0.07 eV. That puts (0/−1) 2.67 eV below HSE06's conduction-band bottom.", "These further numbers aren't settled. By DD-RSH-CAM's own states, at +1, 0 and −1, (+1/0) lies 0.02 eV above the valence-band top, and (0/−1) lies 0.39 eV above the valence-band top. The energy of so spread a hole depends on the cell. At its one k-point, the perfect crystal's highest filled level lies 0.17 eV below the valence-band top, and the hole gains up to 0.27 eV by exchange with itself."]}, "run_times": {"this_property": ["Our DFT code, r²SCAN DFPT permittivity and Born charges with their ground state (8 atoms, 120 k-points, further k-points of its own for the field's response): 18 s on 16 vCPUs (AMD EPYC).", "Our DFT code, RPA@r²SCAN dielectric matrix at one q-point with its ground state (8 atoms, 4 k-points, 1,206 empty bands, 150 eV screening cutoff): 19 s on 16 vCPUs (Intel Xeon).", "Our DFT code, DD-RSH-CAM single point (8 atoms, 75 k-points): 59 s on 16 vCPUs (Intel Xeon).", "Our DFT code, DD-RSH-CAM's screened stand-in single point with band energies (8 atoms, 75 k-points, bands at 6 k-points): 69 s on 16 vCPUs (Intel Xeon).", "Our DFT code, r²SCAN single point (8 atoms, 72 k-points): 8 s on 4 vCPUs (Intel Xeon).", "Our DFT code, HSE06 single point with band energies (8 atoms, 75 k-points, bands at 6 k-points): 50 s on 16 vCPUs (Intel Xeon).", "Our DFT code, r²SCAN single point with band energies (8 atoms, 135 k-points, bands at 4 k-points): 12 s on 4 vCPUs (Intel Xeon).", "Our DFT code, r²SCAN DFPT Γ-point phonons, permittivity and Born charges with their ground state (8 atoms, 120 k-points, further k-points of its own for the field's response): 37 s on 16 vCPUs (AMD EPYC).", "pydefect, finite-size charge corrections, 11 runs: 2 s each on 4 vCPUs, summing to 22 s.", "Its runs, timed or not, include those on the perfect crystal, and the semilocal search for the defect's structures."]}}